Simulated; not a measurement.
{"formula": "LiTa3O8", "space_group": "P2_1/c", "property": "surface energy and band edges", "of": {"face": "(1 0 -1)", "termination": "O, with 2 O at 0.11 Å and O at 1.30 Å beneath it as cut"}, "method": {"name": "r²SCAN on a slab, with HSE06 for the band edges that are marked so", "program": "dft", "known_error": "In our tests on ten faces, ionisation energies were on average 0.4 eV off in HSE06 and 0.8 in r²SCAN, and up to 1.1 and 1.7 too low (MgO), and seven faces' affinities 0.3 and 0.4 eV off on average, and up to 0.9 and 1.2; the surface energy is untested."}, "notes": ["The band edges are the crystal's own, and leave out the face's states in the gap.", "The cut isn't flat, but goes round some atoms.", "The cut breaks 10.7 Ta–O (1.96 to 2.29 Å) and 8.0 Li–O (2.09 to 2.36 Å) bonds per nm², for the two new faces together.", "The slab is bare and stoichiometric. A learned potential (PET-OMat) chose its cut and starting positions, from which r²SCAN relaxed it, with its middle held. A reconstruction may have been missed.", "The values leave out spin–orbit coupling.", "The remaining notes are on the crystal's structure and ground state.", "In a wide-gap oxide of Ti, V, Nb, Ta, Mo or W, the gap in r²SCAN is typically 0 to 15% below the measured edge of absorption, by our tests."], "caution": "Some of these results are doubtful; see the notes after them.", "values": {"surface_energy_J_per_m2": 1.25, "ionisation_energy_eV": 9.18, "electron_affinity_eV": 5.01, "ionisation_energy_hse06_eV": 10.0, "electron_affinity_hse06_eV": 4.76, "gap_at_face_eV": 3.52, "filled_surface_states_above_valence_top_eV": 0.66, "tensile_surface_stress_averaged_over_directions_N_per_m": -1.0, "outer_atoms_move_out_from_slab_middle_A": {"O": 0.15}}, "structure": {"cell": {"a": 7.463, "b": 5.045, "c": 15.269, "beta": 107.26}, "sites": [["Li", "4e", 0.237, 0.2438, 0.0786], ["Ta", "4e", 0.0105, 0.7405, 0.1627], ["Ta", "4e", 0.2517, 0.7431, 0.4225], ["Ta", "4e", 0.498, 0.7387, 0.1666], ["O", "4e", 0.0005, 0.0634, 0.0983], ["O", "4e", 0.0854, 0.5882, 0.7844], ["O", "4e", 0.1477, 0.0652, 0.4513], ["O", "4e", 0.2345, 0.6003, 0.1545], ["O", "4e", 0.2769, 0.085, 0.8455], ["O", "4e", 0.3544, 0.6059, 0.5392], ["O", "4e", 0.4182, 0.0669, 0.2182], ["O", "4e", 0.4605, 0.5785, 0.8985]], "relaxed_in": "r²SCAN", "starting_structure": "a calculated one from the Materials Cloud three-dimensional crystals database, as copied in the data set Massive Atomic Diversity", "slab": {"atoms": 144, "thickness_A": 22.0, "surface_cell": {"a": 5.04, "b": 14.87, "gamma": 90.0}}}, "ground_state": {"method": "r²SCAN", "program": "dft", "energy_above_hull_meV_per_atom": 0, "magnetic_order": "none"}, "notes_on_the_results": {"notes": ["Relaxing forms new Ta–O bonds of 2.02 Å in place of severed ones.", "It moves O atoms by up to 2.9 Å, so the values are of a face that has rearranged, and may no longer end as it was cut.", "Another cut of this face gives 1.25 J/m²."]}, "run_times": {"this_property": ["The learned potential PET-OMat, first guess at the structure, which DFT may not use (48 atoms): 11 s on 4 vCPUs (Intel Xeon).", "The learned potential PET-OMat, screening and relaxations of candidate slabs, 4 runs: from 3.4 min (at most 128 atoms, 1 face) to 27 min (at most 200 atoms, 10 faces) on 16 vCPUs, summing to 42 min.", "r²SCAN relaxation in a fixed cell, 8 runs (cell with vacuum): from 29 s (48 atoms, 12 k-points, 9 steps) to 3.5 min (144 atoms, 8 k-points, 9 steps) on 16 vCPUs (AMD EPYC), summing to 14 min.", "r²SCAN single point, 15 runs: from 11 s (48 atoms, 6 k-points, cell with vacuum) to 1.7 min (144 atoms, 8 k-points, cell with vacuum) on 16 vCPUs (AMD EPYC), summing to 9.9 min.", "r²SCAN single point with band energies, 4 runs (cell with vacuum): from 87 s (96 atoms, 12 k-points, bands at 29 k-points) to 3.4 min (144 atoms, 8 k-points, bands at 22 k-points) on 16 vCPUs (AMD EPYC), summing to 10 min.", "r²SCAN single point with band energies, 2 runs (48 atoms, 12 k-points, bands at 1 k-point): 25 s each on 4 vCPUs (AMD EPYC).", "HSE06 single point with band energies (48 atoms, 12 k-points, bands at 3 k-points): 75 s on 16 vCPUs (AMD EPYC).", "HSE06 single point (48 atoms, 6 k-points, cell with vacuum): 6.5 min on 16 vCPUs (AMD EPYC).", "HSE06 single point, 3 runs (96 atoms, 3 k-points, cell with vacuum): 17 to 20 min each on 32 vCPUs (AMD EPYC), summing to 55 min.", "Together these used 52 vCPU-hours.", "These runs were for 4 cuts of its faces together."]}}